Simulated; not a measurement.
{"film": "amorphous In–Ga oxide (In:Ga = 3:1)", "defect": "one added H", "method": "Plane-wave PAW DFT in VASP 6.6.1, with the potentials In_d, Ga_d_GW, Zn, O and H, at 450 eV, in a periodic amorphous cell of about 72 metal atoms, made self-consistent at the one k-point (¼, ¼, ¼). Each run begins with a rough one in PBEsol, which in a charged cell gives a BRMIX warning, as it starts from neutral atoms. Every run is a single point at a structure that r²SCAN relaxed in our DFT code, in a cell that a learned potential had quenched. A defect's structure is a minimum from a search about one site. It needn't be the lowest there, nor its charge the stable one. The cell has one defect for about 100 O, and a uniform background cancels any charge. Its O are matched to the perfect film's by the least movement, which also names any vacant site, and a distance from the defect is from the nearest of that site and its H. r²SCAN and LAK are meta-GGAs, and HSE06 is a screened hybrid. A quadrupole coupling, as NMR sees it, is C_Q = eQV_zz/h, where V_zz is the largest principal value in size of the electric field gradient at the nucleus, with the atoms at rest and no spin. η is that tensor's asymmetry, from 0 to 1, and near 1 the sign of C_Q means little. Q is 2.85783 for ²H, −25.58 for ¹⁷O, 772 for ¹¹⁵In, 107 for ⁷¹Ga and 122 for ⁶⁷Zn, in mb (Pyykkö, Mol. Phys. 116, 1328, 2018), the last good to 8%. The cores are frozen, so their polarisation is left out. The atoms described are any H, any hydroxyl's O, the nearest metal to any H on metal and, where electrons are trapped, the nearby metal or pair of metals whose spheres gain most s electrons in r²SCAN. Beside an H, those must also match the metals that hold the electrons in our DFT code. If that leaves no O or no metal, the most changed one is added, which is that within 4 Å whose 1s level the defect moves most, up or down. In, Ga and Zn count as bonded to O within 2.65, 2.35 and 2.5 Å, and to H within 2.45, 2.2 and 2.25, and H to O within 1.3.", "film's_making": "The film is modelled by 8 cubic, periodic and stoichiometric cells of 180 atoms, with no surface and no hydrogen of their own. A learned potential cooled each from a melt, at 10 K/ps from 1,900 to 700 K, at no pressure. r²SCAN relaxed the cells to zero pressure, though a cube keeps a shear stress of about 1 GPa, and aged them: it put a vacancy (neutral, and +2) or a proton at each O, or a hydride beside each metal atom, relaxed, undid that and relaxed again, and kept any form that was over 0.04 eV lower with no O–O or metal–metal bond. A wider search can still find lower ones. A sputtered or ALD film isn't made so, and its structure may differ.", "known_errors": "Against PySCF's r²SCAN with all electrons in 11 small molecules, the gradients at In, Ga and Zn were on average 10 to 12% too small with the usual potentials, and 2 to 4% with semicore ones, which free the next s and p shells. With either they were about 4% too small at O, and 3% too large at H. In four cells of amorphous InGaZnO₄, semicore potentials raised In's by 10%, Ga's by 9% and Zn's by 4%. No value here is corrected for that. In five defects' cells with the usual potentials, a cutoff of 600 eV or four k-points moved an element's in r²SCAN by under 1% on average. No larger cell was tried, and no second code has repeated a film.", "lab_check": "Against seven measured couplings of Zn, Ga and O in crystalline oxides and hydroxides, r²SCAN's median miss was 20%, which misses our bar of 15%, LAK's 20% and HSE06's 18%. r²SCAN's were 20 to 26% too small at three Ga, 43% at the one Zn, and up to 17% too large at three O. With semicore potentials, which we tried afterwards, its median miss was 18%. We found none at In or H, or in a film.", "series": "Quadrupole couplings: added H atoms in amorphous In–Ga oxide (In:Ga = 3:1)", "cell": {"name": "cell 4, site 145", "atoms_with_no_defect": "In54 Ga18 O108", "side_Å": 13.26, "film's_density_g/cm³": 6.51}, "charge": "−1", "hydrogen_is": "H on metal", "atoms_within_4_Å_of_the_defect_or_described_below,_by_their_numbers_in_this_cell,_xyz_in_Å": "H 180: 0.00 0.00 0.00; In 41: -1.21 0.61 1.21; In 29: 1.84 -0.26 0.45; O 152: -0.14 -0.01 -2.29; O 118: 0.91 -2.12 -0.56; O 177: 0.72 1.40 1.84; O 178: -2.62 -0.47 -0.14; Ga 63: -0.42 -1.86 -2.01; O 111: 2.19 1.28 -1.18; Ga 62: 0.70 1.64 -2.44; O 84: -1.47 -1.03 2.48; O 150: -2.24 2.33 0.41; O 145: 1.81 -1.18 2.44; O 139: -1.47 -3.17 -0.74; Ga 54: -2.94 -2.26 -0.10; O 162: 0.45 3.34 -1.60; O 138: 3.49 -1.13 -0.76; Ga 64: 0.00 -3.86 0.20; In 25: 0.00 -2.24 3.28; O 115: -2.05 -1.63 -2.99", "about_this_form": ["This form came from a search for H on metal, which usually isn't the lowest at this charge: in r²SCAN a hydroxyl beside a metal–metal bond is often lower."], "nuclei": [{"nucleus": "²H of atom 180", "is": "an H on metal", "neighbours_(and_how_many_O_each_metal_has)": "In at 1.82 Å (5 O), In at 1.91 Å (6 O); nearest O at 2.29 and 2.37 Å", "C_Q_MHz": {"r²SCAN": 0.058, "LAK": 0.061, "HSE06": 0.06}, "η": {"r²SCAN": 0.38, "LAK": 0.39, "HSE06": 0.37}}, {"nucleus": "¹⁷O of atom 177", "is": "the most changed O within 4 Å", "neighbours_(and_how_many_O_each_metal_has)": "In at 2.08 Å (5 O), In at 2.17 Å (5 O), In at 2.20 Å (6 O), In at 2.43 Å (6 O)", "from_the_defect_Å": 2.42, "in_the_perfect_film": "In at 2.09 Å (5 O), In at 2.17 Å (5 O), In at 2.20 Å (6 O), In at 2.48 Å (6 O)", "moved_from_there_Å": 0.42, "in_the_perfect_film_in_r²SCAN": {"C_Q_MHz": 3.45, "η": 0.71}, "C_Q_MHz": {"r²SCAN": 2.98, "LAK": 2.82, "HSE06": 3.09}, "η": {"r²SCAN": 0.66, "LAK": 0.67, "HSE06": 0.67}}, {"nucleus": "¹¹⁵In of atom 41", "is": "the nearest metal to an H on metal", "neighbours": "O at 2.09, 2.15, 2.17, 2.24 and 2.39 Å; H at 1.82 Å; nearest metal In at 3.20 Å", "from_the_defect_Å": 1.82, "in_the_perfect_film": "O at 2.07, 2.09, 2.12, 2.16 and 2.30 Å; nearest metal In at 3.14 Å", "moved_from_there_Å": 0.12, "in_the_perfect_film_in_r²SCAN": {"C_Q_MHz": 295, "η": 0.33}, "C_Q_MHz": {"r²SCAN": 86, "LAK": 87, "HSE06": 92}, "η": {"r²SCAN": 0.28, "LAK": 0.28, "HSE06": 0.29}}], "other_atoms_within_4_Å": {"columns": "the atom (and its neighbours), its distance from the defect in Å, C_Q in MHz in the perfect film in r²SCAN, the same here in r²SCAN, LAK and HSE06, and η here in r²SCAN", "rows": ["In 29 (6 O and 1 H, was 6 O) 1.91 -102 137 137 145 0.46", "O 152 (InGa2) 2.29 -4.84 -5.65 -5.43 -5.81 0.59", "O 118 (In2Ga2, was In2Ga) 2.37 3.48 -1.41 -1.40 -1.44 0.50", "O 178 (In2Ga) 2.67 5.61 5.26 4.95 5.45 0.83", "Ga 63 (5 O) 2.77 23.3 16.7 16.9 17.3 0.53", "O 111 (In3Ga) 2.79 2.14 2.15 2.02 2.17 0.59", "Ga 62 (5 O) 3.02 -6.1 10.9 10.9 11.3 0.87", "O 84 (In3) 3.06 5.38 5.20 4.78 5.50 0.40", "O 150 (In4) 3.26 2.21 2.27 2.13 2.39 0.55", "O 145 (In4) 3.26 -1.50 1.53 1.52 1.52 0.40", "O 139 (Ga3) 3.57 3.96 3.61 3.37 3.80 0.83", "Ga 54 (4 O) 3.71 14.1 15.8 15.9 16.5 0.61", "O 162 (In2Ga) 3.73 5.63 5.72 5.40 5.95 0.06", "O 138 (In4) 3.75 2.18 1.69 1.58 1.78 0.88", "Ga 64 (5 O, was 4 O) 3.87 -18.5 -17.5 -17.7 -18.2 0.59", "In 25 (6 O) 3.97 -140 -143 -142 -149 0.74", "O 115 (InGa2) 3.98 -5.39 -5.11 -4.86 -5.25 0.54"]}, "run_times": ["r²SCAN ground state, with core levels and field gradients, in VASP, 2 runs (180 to 181 atoms): 552 to 720 s each on 16 vCPUs (AMD EPYC).", "LAK ground state, with core levels and field gradients, in VASP (181 atoms): 911 s on 16 vCPUs (AMD EPYC).", "HSE06 ground state, with core levels and field gradients, in VASP (181 atoms): 3,626 s on 16 vCPUs (AMD EPYC)."]}